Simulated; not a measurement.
{"formula": "Cr3Fe2Si2", "space_group": "R3m", "property": "optical response and colour of a metal", "method": {"name": "r²SCAN", "program": "dft", "known_error": "In our tests on 21 metals, its reflectance near 633 nm missed the measured one by 4 percentage points in the median, but by 19 to 28 in copper, TiN and AuAl₂, and in an earlier test by 38 in VN."}, "notes": ["The spectrum is that of independent particles, without local fields or spin–orbit coupling. The free electrons' damping isn't calculated, but taken as 0.1 eV. The transitions between bands are smeared by 0.1 eV, and their lifetimes, which would smooth peaks and dips, are left out.", "A reflectance is a flat surface's at normal incidence, and the colour is that of its mirror reflection in daylight. They and ε are means over polarisations. The film is free-standing and has that mean ε, and the sunlight is AM1.5G. The sphere is far smaller than the wavelength, and a value for a range is a mean over photon energy.", "These are the figures of the magnetic order that is given, and can change much with that order. The plasma energy and colour can be far off if the moments are false.", "The lowest plasmon is taken as the first energy at which ε₁ rises through zero with an ε₂ under 2, or under 5 if that zero is sharp. The strongest peak of energy loss can lie far higher. Over 8 eV ε₁ often grazes zero, so the plasmon can be many eV wide, and another zero could have counted. Its energy hasn't been tested against measurement.", "The remaining notes are on the crystal's structure and ground state.", "r²SCAN puts the magnetic metals Cr, Fe and Co too low in energy beside many of their compounds, so one that has been made can seem unstable, most of all where that element is among its competing phases.", "r²SCAN can give a metal moments that are too large, or that the real one lacks, and can choose the wrong order."], "structure": {"cell": {"a": 3.958, "c": 17.356}, "sites": [["Cr", "3a", 0, 0, 0], ["Cr", "3a", 0, 0, 0.2836], ["Cr", "3a", 0, 0, 0.5717], ["Fe", "3a", 0, 0, 0.1416], ["Fe", "3a", 0, 0, 0.718], ["Si", "3a", 0, 0, 0.4246], ["Si", "3a", 0, 0, 0.8555]], "relaxed_in": "r²SCAN", "starting_structure": "a calculated one from the Open Quantum Materials Database"}, "values": {"unscreened_plasma_energy_of_free_electrons_eV": 2.31, "least_unscreened_plasma_energy_over_polarisations_eV": 1.35, "polarisation_of_plasmon_and_onset": "across c", "lowest_plasmon_eV": 21.84, "interband_onset_eV": null, "reflectance_percent": {"450 nm": 56, "550 nm": 58, "633 nm": 57, "650 nm": 57}, "permittivity_at_633_nm": {"ε1": 15, "ε2": 32}, "interband_ε2": {"0.5 eV": 15, "0.75 eV": 27, "1 eV": 19, "1.25 eV": 26, "1.5 eV": 28, "2 eV": 32, "3 eV": 23, "5 eV": 9.9}, "colour_CIELAB": {"L*": 80, "a*": 0, "b*": 1, "C*": 1}, "sunlight_absorbed_by_an_opaque_piece_percent": 44, "daylight_through_a_10_nm_film_percent": 13, "width_of_hyperbolic_range_eV": 0.0, "absorption_of_a_small_sphere_in_water_um2_per_um3": {"400 to 700 nm": 8.5, "700 to 1350 nm": 2.4}, "mean_interband_ε2_from_800_to_2500_nm": 24}, "ground_state": {"method": "r²SCAN", "program": "dft", "energy_above_hull_meV_per_atom": 134, "magnetic_order": "ferrimagnetic"}, "notes_on_the_results": {"notes": ["The free electrons' plasma energy is 2.31 eV (2.7 across c and 1.4 along c). The plasmon is given for light polarised across c, where the crystal conducts best. That polarisation's ε₁ first rises through zero at 0.41 eV, but with an ε₂ of 23 that is too damped to count as a plasmon. The lowest zero that is sharp, or has little loss, is the plasmon at 21.84 eV.", "Up to 8 eV, the mean ε₂ of the transitions between bands has local peaks of 29 at 0.7 eV and 33 at 1.8 eV. For light polarised across c, the ε₂ of the transitions between bands is already over 1 at 0.3 eV, the lowest energy that is looked at, so no onset is given. A clear window, in which it stays under 1 just above the plasmon, is looked for only where the plasmon lies under 5 eV.", "The absorption of a small sphere of it in water has no strong, clear peak between 0.5 and 5 eV, but rises to 53 μm² per μm³ by 5 eV. The sphere's plasmon needs ε₁ near −3.5 and a small ε₂.", "From 6.18 eV to 6.68 eV, ε₁ is negative for one polarisation and positive for another, and that is the widest of several such stretches. But to count as hyperbolic it has to be larger in size than ε₂ in both, and no such range is 0.05 eV wide. Within that stretch it comes nearest at 6.53 eV, where ε is −0.69 + 8.1i across c and 0.76 + 9.0i along c."]}, "run_times": {"this_property": ["r²SCAN single point with independent-particle optics (7 atoms, 1,350 k-points, 95 bands, k·p interpolation between the k-points, spin-polarised): 3.0 min on 4 vCPUs (AMD EPYC)."]}}